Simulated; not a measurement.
{"formula": "MgPt3B", "space_group": "R-3m", "property": "orbital make-up of the electronic states", "method": {"name": "r²SCAN, with Löwdin's projections of the states", "program": "our DFT code", "known_error": "In our tests on 61 crystals, our DFT code and VASP agreed within 0.05 eV on a centre and 1 point on a share nine times in ten, but another choice of orbitals often changes a share by 10 to 60% of itself, and typically moves a centre by 0.1 eV, or by 0.3 for an early metal's d and 0.7 for a metal's p."}, "notes": ["Our DFT code projects the states on free atoms' orbitals, made orthogonal by Löwdin's method, and our own script averages over energy, so counts and shares are approximate.", "A shell's centre is the mean energy of the middle 80% of its filled states, over all its element's atoms, and its marks are the means around their 10% and 90% points. Its count includes its share of the bonds, so a formally empty shell has one too.", "Energies are from the Fermi level, and states are counted down to −12 eV, or −17 for B 2p. A shell may have gaps between its marks, so its centre is a mean and needn't be a level. Weight in a distant band can pull a mark far out, and the centre too.", "Densities of states are of both spins, and are converged to about 5%, except beside narrow peaks and in dips. Those at the Fermi level are averaged over about 0.1 eV, so beside a steep edge they take in its tail.", "The rest of the states lies in shells that aren't named, such as most elements' outer s, or in no orbital, as between the atoms. Most metals' empty p shells aren't projected on, so their neighbours' counts and shares take in part of that weight.", "These states are calculated without spin–orbit coupling, which would split Pt 5d."], "values": {"filled_shells": {"Pt 5d": {"electrons_per_atom": 9.0, "centre_eV": -3.97, "lower_mark_eV": -6.5, "upper_mark_eV": -1.7}, "B 2p": {"electrons_per_atom": 2.5, "centre_eV": -5.72, "lower_mark_eV": -8.0, "upper_mark_eV": -1.8}}, "states_at_the_fermi_level_per_eV_per_atom": 0.19, "mean_states_per_eV_per_atom_in_ranges_from_the_fermi_level": {"−1.5 to 0 eV": 0.37, "−0.3 to 0 eV": 0.18, "0 to 0.3 eV": 0.2, "0 to 1.5 eV": 0.3}, "shares_at_the_fermi_level_percent": {"Pt 5d": 48, "B 2p": 20, "the rest": 32}, "states_at_the_fermi_level_per_eV_per_atom_of_its_element": {"Pt 5d": 0.15, "B 2p": 0.18}}, "structure": {"cell": {"a": 5.577, "c": 16.302}, "sites": [["Mg", "6c", 0, 0, 0.1069], ["Pt", "18h", 0.1656, 0.8344, 0.4217], ["B", "6c", 0, 0, 0.331]], "relaxed_in": "r²SCAN", "starting_structure": "a calculated one from the Open Quantum Materials Database"}, "ground_state": {"method": "r²SCAN", "program": "our DFT code", "energy_above_hull_meV_per_atom": 24, "magnetic_order": "none"}, "notes_on_the_results": {"notes": ["Within 1.5 eV of the Fermi level the density of states, per eV and atom and averaged over about 0.1 eV, is highest (0.60) at −1.30 eV. Within 1.5 eV of the Fermi level it is lowest (0.18) at −0.20 eV."]}, "run_times": {"this_property": ["Our DFT code, r²SCAN single point with density of states (10 atoms, 8×8×8 k-mesh, 14×14×14 k-mesh for the density of states): 19 s on 16 vCPUs (AMD EPYC)."]}}